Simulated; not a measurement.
{"formula": "KCoF3", "space_group": "Pm-3m", "property": "the optical frequencies, with the atoms that move in each", "method": {"name": "lattice dynamics at Γ, starting from the crystal as relaxed in B3LYP", "program": "our DFT code", "run_in": "B3LYP", "as_run": ["Our DFT code calculated the vibrations at Γ by perturbation theory in B3LYP, for the relaxed crystal, in its magnetic order and averaged over that order's domains. The force constants come from a coarser k-mesh than usual, on which soft polar vibrations come out too soft."], "in_general": "The harmonic frequencies at the zone centre of the primitive cell are calculated in the ground state's own method and magnetic order, for a metal or an insulator. They leave out the longitudinal shift, anharmonicity and the rest of the zone, so they can't show that a crystal is stable. Against 15 or more crystals' measurements, r²SCAN's and HSE06's highest frequency was typically 2 or 3% off, more if soft. Our DFT code gives the force constants, or VASP the forces on displaced atoms, from which our own scripts take them. The scripts impose the crystal's symmetry and the acoustic sum rule, and find the modes."}, "notes": ["Our DFT code calculated the vibrations at Γ by perturbation theory in B3LYP, for the relaxed crystal, in its magnetic order and averaged over that order's domains. The force constants come from a coarser k-mesh than usual, on which soft polar vibrations come out too soft."], "values": {"lowest_optical_vibration_at_Γ_in_cm⁻¹": 116, "highest_vibration_at_Γ_without_the_longitudinal_shift_in_cm⁻¹": 399}, "structure": {"cell": {"a": 4.113}, "sites": [["K", "1a", 0, 0, 0], ["Co", "1b", 0.5, 0.5, 0.5], ["F", "3c", 0, 0.5, 0.5]], "relaxed_in": "B3LYP", "starting_structure": "a measured one from the Crystallography Open Database"}, "notes_on_the_results": {"notes": ["Optical vibrations at Γ in cm⁻¹, each with the element that has the largest share of its kinetic energy: 116 (×3, 74% K), 162 (×3, 100% F), 217 (×3, 59% F), 399 (×3, 87% F).", "Each element's frequency in cm⁻¹, if one of its atoms moved in every primitive cell, all in step, with the other atoms held, as a root mean square over sites and directions: K 102, Co 202 and F 255. The root mean square of all the frequencies at Γ, with the three acoustic ones as zero, is 222 cm⁻¹."]}, "run_times": {"this_calculation": ["Our DFT code, B3LYP DFPT Γ-point phonons with their ground state (10 atoms, 3×3×3 k-mesh, spin-polarised): 6.5 min on 16 vCPUs (AMD EPYC)."]}}